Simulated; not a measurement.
{"property": "formation energy of a set of charged defects, by several methods", "host": "SrS", "host_structure": "rock-salt", "defect": "Schottky pair", "definition": "The energy to make a vacancy of Sr and one of S, whose ions go to extend the crystal, with the defects far apart and fully charged.", "in_every_method": "The structures are r²SCAN's, in fixed supercells on the host's r²SCAN lattice, and the other methods' values are at those. A method shares the doubts of those that it builds on. There is no zero-point, thermal or spin–orbit term, and the two functionals have no added dispersion term. The supercells have no spin polarisation.", "check_against_measurements": "The measured energies were of five alkali halides and three fluorite-type fluorides, and are themselves unsure by 0.1 to 0.3 eV. None was of doubly charged defects, for which the error from the cell's size is likely to be several times as large.", "methods": [{"method": "r²SCAN", "program": "dft", "how": "Plane-wave PAW DFT at 520 eV, in 216 sites. The structures were relaxed with Γ alone, and the value is from single points with one mean-value k-point. It includes 0.86 eV for the periodic images, as point charges in r²SCAN's static permittivity of 10.5.", "known_error": "It missed 8 measured pair energies of halides by 0.20 eV on average (at worst 0.31 too low).", "formation_energy_eV": 5.54}, {"method": "HSE06", "program": "dft", "how": "r²SCAN's value, plus the change from r²SCAN to HSE06 in self-consistent single points, in 64 sites at 520 eV with one mean-value k-point.", "known_error": "It missed 8 measured pair energies of halides by 0.32 eV on average (at worst 0.52 too low).", "formation_energy_eV": 5.28}, {"method": "RPA+ on r²SCAN's orbitals", "program": "dft", "how": "r²SCAN's value, plus the change from r²SCAN to exact exchange with random-phase correlation and a local short-range correction, evaluated once on r²SCAN's orbitals. That is for the whole cell of 64 sites at 500 eV, without the cores' correlation, at the one k-point (½, ½, 0).", "known_error": "It missed 8 measured pair energies of halides by 0.12 eV on average (at worst 0.31 too high).", "formation_energy_eV": 5.84, "each_run_with_its_scf": ["15.9 minutes on 32 vCPUs, with 17 GiB", "15.7 minutes on 32 vCPUs, with 17 GiB", "15.4 minutes on 32 vCPUs, with 17 GiB"]}, {"method": "RPA+ on HSE06's orbitals", "program": "dft", "how": "HSE06's value, plus the change from HSE06 to exact exchange with random-phase correlation and a local short-range correction, evaluated once on HSE06's orbitals. That is for the whole cell of 64 sites at 500 eV, without the cores' correlation, at the one k-point (½, ½, 0).", "known_error": "It missed 8 measured pair energies of halides by 0.12 eV on average (at worst 0.31 too high).", "formation_energy_eV": 5.83, "each_run_with_its_scf": ["17.5 minutes on 32 vCPUs, with 22 GiB", "18.2 minutes on 32 vCPUs, with 21 GiB", "19.1 minutes on 32 vCPUs, with 21 GiB"]}, {"method": "CCSD(T) embedded in RPA+", "program": "dft", "how": "The value in RPA+ on HSE06's orbitals, plus the change when coupled cluster with singles, doubles and perturbative triples replaces it for 56 electrons on and around 1 Sr and 6 S, and in turn for 56 electrons on and around 1 S and 6 Sr in the perfect crystal, and for the same region with its defect, in the same cell and at the same k-point. It keeps about 8 to 11 virtual natural orbitals for each occupied one, with an MP2 correction for more. The rest of the crystal stays in RPA+. The change for the ions that go to extend the crystal is from its whole cubic cell at (½, ½, ½).", "known_error": "It missed 8 measured pair energies of halides by 0.26 eV on average (at worst 0.57 too low). That is further than RPA+ or r²SCAN, partly from its few virtual orbitals: 18 for each occupied one raised NaCl's by 0.27 eV, though 20 hardly moved LiF's.", "doubts": [], "formation_energy_eV": 5.57, "each_run_with_its_scf_and_rpa": ["49.1 minutes on 32 vCPUs, with 39 GiB", "42.0 minutes on 32 vCPUs, with 38 GiB", "44.4 minutes on 32 vCPUs, with 39 GiB", "32.3 minutes on 32 vCPUs, with 37 GiB", "0.3 minutes on 32 vCPUs, with 3 GiB", "8.8 minutes on 32 vCPUs, with 39 GiB"]}], "warnings_in_those_runs": {"correlation_precision": "With these settings, the correlated method runs partly below double precision."}, "structures": {"about": "r²SCAN's places in the smaller cell, in Å, of the atoms near the change, in the perfect crystal and then with each defect. A star marks CCSD(T)'s region.", "unit_cell_ang": [[6.042, 0.0, 0.0], [0.0, 6.042, 0.0], [0.0, 0.0, 6.042]], "supercell_ang": [[12.083, 0.0, 0.0], [0.0, 12.083, 0.0], [0.0, 0.0, 12.083]], "atoms": [["Sr* 0.00 0.00 0.00 → absent", "S* 3.02 0.00 0.00 → 3.15 0.00 0.00", "S* 0.00 0.00 3.02 → 0.00 0.00 3.15", "S* 0.00 3.02 0.00 → 0.00 3.15 0.00", "S* 0.00 0.00 -3.02 → 0.00 0.00 -3.15", "S* 0.00 -3.02 0.00 → 0.00 -3.15 0.00", "S* -3.02 0.00 0.00 → -3.15 0.00 0.00"], ["S* 0.00 0.00 0.00 → absent", "Sr* -3.02 0.00 0.00 → -3.23 0.00 0.00", "Sr* 0.00 0.00 3.02 → 0.00 0.00 3.23", "Sr* 0.00 3.02 0.00 → 0.00 3.23 0.00", "Sr* 0.00 0.00 -3.02 → 0.00 0.00 -3.23", "Sr* 0.00 -3.02 0.00 → 0.00 -3.23 0.00", "Sr* 3.02 0.00 0.00 → 3.23 0.00 0.00"]]}, "run_times": ["r²SCAN relaxation of the crystal, in the DFT code (8 atoms): 12 s on 16 vCPUs (AMD EPYC).", "r²SCAN relaxation, in the DFT code, 4 runs (63 to 215 atoms): 18 to 97 s each on 16 vCPUs (AMD EPYC).", "r²SCAN single point, in the DFT code, 6 runs (63 to 216 atoms): 12 to 108 s each on 16 vCPUs (AMD EPYC).", "HSE06 single point, in the DFT code, 3 runs (63 to 64 atoms): 46 to 59 s each on 16 vCPUs (AMD EPYC).", "RPA+ single point on r²SCAN's orbitals, in the DFT code, 3 runs (63 to 64 atoms): 928 to 955 s each on 32 vCPUs (AMD EPYC).", "RPA+ single point on HSE06's orbitals, in the DFT code, 4 runs (8 to 64 atoms): 21 to 1,144 s each on 32 vCPUs (AMD EPYC).", "CCSD(T) within RPA+ single point on HSE06's orbitals, in the DFT code, 5 runs (8 to 64 atoms): 528 to 2,948 s each on 32 vCPUs (AMD EPYC)."]}